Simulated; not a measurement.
{"material": "amorphous SiO₂/largely crystalline HfO₂ with an oxide layer of 75% Sc and 25% Al", "family": "dipole layers between amorphous silica and largely crystalline hafnia", "design": {"dopant": "Sc", "codopant": "Al", "share": 25}, "added_cations_1e14_per_cm2": {"Al": 1.81, "Sc": 5.44}, "method": "Learned potentials made this structure. NEP89 quenched the two films, and PET-MAD relaxed them, and then, with every mass set to 25 u, melted the middle of the stack at 5000 K, held it at 3200 K for 4.5 ps, cooled it to 1400 K in 9 ps and then to 100 K, and relaxed it. r²SCAN at 500 eV (PAW, Γ point, dipole correction) then relaxed it for up to 12 steps, towards 0.12 eV/Å. Atoms tagged 0 stayed where the potentials put them, and those tagged 2 moved as one body. The undoped stacks' and crystalline oxides' values were calculated beforehand in the DFT code, with the same PAW files. A threshold shift is the vacuum step of a blank, which is the same stack with a layer of HfO₂, less this stack's.", "check_against_measurements": "This method missed its check: for six elements, differences between mean shifts were 0.32 V off, where 0.25 was allowed and predicting no change gives 0.44. That supports a large change's direction, and not its size. The other quantities are unchecked. Measured with Al alone, in other stacks: +40 mV for each 10¹⁴/cm² (Suarez-Segovia et al., IEEE Electron Device Letters), and +0.12 V for 0.56 nm of its oxide (Zheng et al., IEEE Transactions on Electron Devices, 2022). Measured with Sc alone, in other stacks: −0.05 V for a whole film of its oxide, with fixed charge taken out (Adachi et al., ECS Transactions 11(4), 157, 2007).", "limits": "There is no silicon channel, gate metal or fixed charge, and the layer was put at the interface by hand. The potentials have no explicit long-range electrostatics. PET-MAD's energies favour large dipoles more than r²SCAN's do, so it probably exaggerates differences between layers. The slab's free faces can set its gap. The melt's height is fixed by an assumed volume for each oxide, which the added thickness mostly repeats.", "note": "This is one small glass. Its step scatters from glass to glass by 0.6 to 1.2 V, depending on the layer, so only the mean of many is a prediction. A state's shares are as the DFT code divides it among the atoms, and another division would give other shares.", "zero_of_the_shifts": "The blank only adds HfO₂ to HfO₂, which should shift nothing, yet its vacuum step lies 0.26 ± 0.05 V from that of the stack with no layer, for an unknown cause. So the zero of these shifts is unsure by about that much, and those from the blank were mostly more negative than the measured ones. This layer's mean shift is negative from the blank and positive from the stack with no layer, so the calculation doesn't show which way it moves a threshold.", "threshold_shift_of_all_cells_V": {"mean": -0.063, "standard_error": 0.067, "cells": 127, "mean_from_the_stack_with_no_layer": 0.198}, "r2SCAN": {"vacuum_step_hafnia_less_silica_eV": -2.579, "slab_gap_eV": 3.565, "highest_filled_state_shares": {"O": 0.96, "Si": 0.03, "Hf": 0.0, "Al": 0.01, "Sc": 0.0}, "lowest_empty_state_shares": {"O": 0.39, "Si": 0.0, "Hf": 0.52, "Al": 0.0, "Sc": 0.09}, "threshold_shift_V": 1.613, "largest_force_left_eV_per_angstrom": 0.102, "dopants": {"Al": {"effective_coordination_number": 3.82, "oxygen_bond_angstrom": 1.748, "share_of_its_oxygens_on_Si": 0.75, "share_of_its_oxygens_on_Hf": 0.25}, "Sc": {"effective_coordination_number": 4.96, "oxygen_bond_angstrom": 2.07, "share_of_its_oxygens_on_Si": 0.42, "share_of_its_oxygens_on_Hf": 0.71}}, "Si_O_Si_bridges": 39, "oxygens_on_one_Si": 18, "O_O_bonds": 0}, "HSE06_on_that_structure": {"vacuum_step_hafnia_less_silica_eV": -2.718, "slab_gap_eV": 4.688}, "structure_from_the_learned_potentials": {"cell_angstrom": [10.5, 10.5, 29.0], "elements": "O Si Si Si O O O Si O O O O O O O Si O O Si Si O O Si O O Si O O Si O Si O Si O Si O O O Si O O O O O Si Si O O O Si O O O O Si O O Si O O O O O Si O Si O Si Si Si O O O O Hf O O O Hf Hf O Hf O Hf Hf O O Hf O O O O Hf O O O O Hf Hf O O O Hf O O Hf O O O O Hf O Hf Hf O O Hf Hf Hf O O O O O O O O O Hf O O Hf Hf Hf Hf O O O O Hf O O O O O Al O Sc Sc O O Sc O O Sc O Sc O Sc Al O O O O", "tags": "00010101100101010011101101110001011110000001000010010101011110101100010112121211111222221212111212222222112122211212121121221211112122121122211111111111111111111111", "positions_angstrom": [[7.743, 0.365, 5.824], [9.655, 6.299, 8.443], [7.18, 1.645, 6.699], [9.456, 6.583, 11.782], [1.966, 5.513, 6.026], [2.648, 3.848, 9.985], [10.245, 7.582, 7.658], [2.806, 9.73, 10.534], [0.299, 2.407, 11.195], [6.762, 8.245, 5.63], [7.498, 1.3, 8.277], [8.618, 4.144, 16.168], [8.402, 5.485, 7.792], [6.736, 1.559, 10.905], [0.429, 5.288, 8.364], [8.475, 5.667, 15.61], [3.124, 0.401, 7.05], [3.268, 7.054, 7.788], [9.556, 9.856, 16.138], [3.227, 3.988, 11.493], [0.104, 7.395, 12.766], [9.973, 4.476, 6.072], [6.829, 7.224, 13.547], [8.421, 0.474, 15.703], [5.882, 6.712, 7.617], [0.138, 7.418, 14.418], [8.065, 7.172, 12.485], [7.207, 9.723, 10.288], [1.796, 0.036, 7.92], [5.55, 1.588, 6.5], [4.544, 6.226, 8.375], [3.296, 8.422, 11.28], [3.195, 3.532, 8.467], [9.457, 6.718, 10.098], [2.387, 3.179, 14.351], [0.823, 3.139, 14.833], [1.461, 7.353, 15.378], [1.057, 1.199, 8.815], [6.973, 10.341, 8.826], [4.412, 6.795, 5.49], [4.245, 4.676, 7.993], [9.366, 8.758, 5.638], [4.045, 2.17, 8.576], [7.08, 5.983, 14.734], [7.913, 9.271, 6.219], [8.308, 4.665, 6.395], [7.144, 5.593, 5.591], [2.264, 9.379, 8.966], [4.516, 2.968, 11.516], [2.872, 6.86, 6.211], [5.365, 10.351, 8.468], [4.797, 6.489, 9.913], [7.734, 9.245, 7.867], [4.041, 0.404, 10.789], [6.051, 6.814, 6.005], [9.372, 0.547, 10.339], [7.751, 3.126, 6.369], [7.962, 0.387, 11.122], [8.504, 6.544, 16.97], [8.869, 9.292, 17.554], [9.646, 5.017, 12.106], [1.903, 3.441, 7.455], [5.421, 1.042, 12.926], [0.908, 4.65, 6.932], [1.469, 0.01, 11.123], [5.141, 1.477, 11.361], [0.64, 10.018, 6.949], [0.274, 8.526, 6.458], [4.538, 0.976, 7.618], [0.443, 1.055, 10.357], [1.712, 7.989, 5.82], [8.159, 0.044, 12.658], [5.996, 0.423, 19.858], [2.166, 5.747, 21.689], [9.796, 2.342, 19.332], [10.139, 2.252, 21.482], [3.436, 0.426, 19.494], [2.167, 9.248, 21.692], [4.584, 2.179, 19.458], [4.692, 5.719, 19.34], [0.55, 2.632, 17.701], [10.079, 5.838, 19.387], [0.714, 7.506, 19.953], [3.633, 9.246, 23.089], [6.297, 0.503, 21.987], [7.412, 2.255, 21.69], [4.884, 5.753, 21.505], [6.297, 7.501, 21.987], [8.803, 4.215, 19.191], [4.928, 0.5, 23.462], [3.457, 3.962, 19.65], [7.743, 4.003, 23.506], [10.105, 9.192, 19.368], [5.989, 3.961, 19.743], [0.779, 4.023, 19.852], [7.41, 9.253, 21.692], [5.47, 0.69, 15.393], [3.632, 2.246, 23.089], [8.889, 2.252, 23.07], [10.182, 7.502, 23.436], [7.741, 0.504, 23.505], [10.138, 5.751, 21.482], [3.631, 5.747, 23.087], [4.884, 9.252, 21.506], [8.769, 7.493, 19.481], [1.974, 0.379, 17.917], [2.484, 7.496, 23.505], [8.816, 0.465, 19.596], [2.485, 3.997, 23.505], [4.928, 7.498, 23.462], [1.053, 0.497, 21.97], [3.557, 7.503, 19.063], [2.368, 7.397, 17.2], [1.052, 3.996, 21.967], [4.188, 7.323, 16.133], [2.484, 0.496, 23.51], [7.292, 7.545, 18.168], [8.889, 5.75, 23.069], [2.038, 4.029, 18.214], [8.869, 2.424, 14.042], [10.183, 3.998, 23.438], [6.006, 7.516, 19.838], [10.18, 0.501, 23.438], [4.928, 4.0, 23.463], [6.108, 5.873, 17.836], [4.885, 2.253, 21.506], [5.912, 3.813, 16.172], [3.161, 2.241, 17.671], [4.619, 9.25, 19.301], [3.504, 9.59, 17.319], [2.167, 2.245, 21.691], [5.028, 9.068, 15.71], [1.052, 7.498, 21.967], [8.888, 9.251, 23.07], [9.668, 2.354, 15.919], [7.411, 5.752, 21.69], [3.41, 4.109, 15.195], [8.476, 2.134, 17.713], [7.742, 7.501, 23.504], [6.297, 4.002, 21.988], [10.138, 9.251, 21.482], [5.441, 7.009, 12.812], [0.81, 0.544, 19.612], [3.756, 9.448, 14.322], [2.196, 3.425, 12.744], [4.245, 6.942, 11.489], [0.283, 0.439, 16.413], [4.838, 5.435, 15.882], [7.343, 0.484, 18.258], [0.991, 5.814, 17.888], [6.639, 8.498, 14.608], [7.352, 1.012, 14.048], [3.101, 1.734, 14.647], [3.491, 5.377, 17.554], [4.635, 2.359, 16.214], [3.425, 5.47, 11.988], [10.328, 3.373, 12.762], [9.835, 8.75, 15.016], [7.132, 3.807, 17.889], [4.188, 0.546, 14.015], [1.106, 8.978, 17.934], [5.856, 2.009, 17.908], [9.767, 6.069, 14.761], [6.119, 9.2, 17.748]]}, "structure_after_r2SCAN": {"cell_angstrom": [10.5, 10.5, 29.0], "elements": "O Si Si Si O O O Si O O O O O O O Si O O Si Si O O Si O O Si O O Si O Si O Si O Si O O O Si O O O O O Si Si O O O Si O O O O Si O O Si O O O O O Si O Si O Si Si Si O O O O Hf O O O Hf Hf O Hf O Hf Hf O O Hf O O O O Hf O O O O Hf Hf O O O Hf O O Hf O O O O Hf O Hf Hf O O Hf Hf Hf O O O O O O O O O Hf O O Hf Hf Hf Hf O O O O Hf O O O O O Al O Sc Sc O O Sc O O Sc O Sc O Sc Al O O O O", "tags": "00010101100101010011101101110001011110000001000010010101011110101100010112121211111222221212111212222222112122211212121121221211112122121122211111111111111111111111", "positions_angstrom": [[7.743, 0.365, 5.824], [9.655, 6.299, 8.443], [7.18, 1.645, 6.699], [9.353, 6.567, 11.642], [1.966, 5.513, 6.026], [2.579, 3.89, 9.93], [10.245, 7.582, 7.658], [2.809, 9.739, 10.514], [0.188, 2.396, 11.072], [6.762, 8.245, 5.63], [7.498, 1.3, 8.277], [8.609, 4.019, 15.904], [8.402, 5.485, 7.792], [6.761, 1.532, 10.904], [0.429, 5.288, 8.364], [8.562, 5.56, 15.451], [3.124, 0.401, 7.05], [3.268, 7.054, 7.788], [9.367, 9.735, 15.784], [3.219, 4.02, 11.396], [0.075, 7.316, 12.528], [9.973, 4.476, 6.072], [6.834, 7.16, 13.477], [8.24, 0.384, 15.434], [5.882, 6.712, 7.617], [0.106, 7.359, 14.157], [8.008, 7.21, 12.371], [7.157, 9.681, 10.274], [1.796, 0.036, 7.92], [5.55, 1.588, 6.5], [4.544, 6.226, 8.375], [3.323, 8.433, 11.246], [3.195, 3.532, 8.467], [9.386, 6.761, 10.016], [2.275, 3.024, 14.113], [0.713, 3.048, 14.57], [1.447, 7.377, 15.052], [1.057, 1.199, 8.815], [6.973, 10.341, 8.826], [4.412, 6.795, 5.49], [4.245, 4.676, 7.993], [9.366, 8.758, 5.638], [4.045, 2.17, 8.576], [7.175, 5.937, 14.627], [7.913, 9.271, 6.219], [8.308, 4.665, 6.395], [7.144, 5.593, 5.591], [2.264, 9.379, 8.966], [4.58, 3.096, 11.294], [2.872, 6.86, 6.211], [5.365, 10.351, 8.468], [4.782, 6.45, 9.926], [7.734, 9.245, 7.867], [4.022, 0.448, 10.787], [6.051, 6.814, 6.005], [9.38, 0.404, 10.384], [7.751, 3.126, 6.369], [7.944, 0.299, 11.122], [8.634, 6.297, 16.919], [8.7, 9.116, 17.176], [9.423, 4.998, 11.957], [1.903, 3.441, 7.455], [5.286, 1.262, 12.853], [0.908, 4.65, 6.932], [1.48, 0.022, 11.129], [5.131, 1.572, 11.245], [0.64, 10.018, 6.949], [0.274, 8.526, 6.458], [4.538, 0.976, 7.618], [0.42, 1.01, 10.33], [1.712, 7.989, 5.82], [8.009, -0.084, 12.657], [5.825, 0.314, 19.446], [1.986, 5.626, 21.264], [9.651, 2.225, 18.95], [9.959, 2.131, 21.058], [3.266, 0.305, 19.122], [1.987, 9.127, 21.267], [4.412, 2.061, 19.055], [4.575, 5.597, 18.924], [0.452, 2.462, 17.34], [9.875, 5.744, 18.889], [0.542, 7.361, 19.513], [3.453, 9.125, 22.665], [6.117, 0.382, 21.563], [7.232, 2.133, 21.266], [4.704, 5.631, 21.081], [6.117, 7.38, 21.563], [8.644, 4.068, 18.853], [4.748, 0.379, 23.038], [3.303, 3.852, 19.283], [7.563, 3.882, 23.082], [9.943, 9.071, 18.969], [5.835, 3.864, 19.336], [0.619, 3.923, 19.425], [7.23, 9.132, 21.268], [5.309, 0.552, 15.165], [3.452, 2.125, 22.665], [8.709, 2.13, 22.646], [10.002, 7.381, 23.012], [7.561, 0.383, 23.08], [9.958, 5.63, 21.058], [3.451, 5.625, 22.663], [4.704, 9.131, 21.082], [8.572, 7.427, 19.18], [1.819, 0.272, 17.552], [2.304, 7.375, 23.081], [8.655, 0.333, 19.182], [2.305, 3.876, 23.081], [4.748, 7.377, 23.038], [0.873, 0.376, 21.546], [3.417, 7.385, 18.721], [2.267, 7.289, 16.887], [0.872, 3.875, 21.543], [4.083, 7.196, 15.826], [2.304, 0.375, 23.086], [7.172, 7.442, 17.797], [8.709, 5.629, 22.645], [1.917, 3.92, 17.831], [8.757, 2.382, 13.775], [10.003, 3.877, 23.014], [5.868, 7.388, 19.418], [10.0, 0.38, 23.013], [4.748, 3.879, 23.039], [6.03, 5.757, 17.412], [4.705, 2.132, 21.082], [5.852, 3.692, 15.738], [3.042, 2.125, 17.325], [4.466, 9.148, 18.908], [3.37, 9.465, 16.966], [1.987, 2.124, 21.267], [4.898, 8.95, 15.407], [0.872, 7.376, 21.543], [8.708, 9.13, 22.646], [9.574, 2.21, 15.625], [7.231, 5.631, 21.266], [3.304, 3.948, 14.948], [8.33, 2.029, 17.36], [7.562, 7.38, 23.08], [6.117, 3.881, 21.564], [9.958, 9.13, 21.058], [5.404, 6.863, 12.839], [0.65, 0.43, 19.234], [3.735, 9.314, 13.919], [2.19, 3.312, 12.528], [4.206, 6.925, 11.482], [0.111, 0.292, 16.061], [4.777, 5.34, 15.487], [7.185, 0.377, 17.844], [0.9, 5.694, 17.472], [6.637, 8.394, 14.555], [7.166, 1.095, 13.85], [2.906, 1.55, 14.43], [3.417, 5.249, 17.196], [4.519, 2.274, 15.87], [3.342, 5.478, 11.988], [10.192, 3.388, 12.59], [9.685, 8.619, 14.697], [7.011, 3.696, 17.522], [4.047, 0.449, 13.734], [0.979, 8.882, 17.578], [5.729, 1.942, 17.541], [9.838, 5.968, 14.588], [5.982, 9.094, 17.398]]}, "run_times": ["melt and quench of 2 cells with the learned potential PET-MAD, 64 runs (164 atoms): 2,057 to 5,938 s each on 4 vCPUs (AMD EPYC, Intel Xeon).", "r²SCAN relaxation, 128 runs (164 atoms): 103 to 852 s each on 16 vCPUs (AMD EPYC, Intel Xeon).", "HSE06 single point, 4 runs (164 atoms): 403 to 654 s each on 16 vCPUs (AMD EPYC)."]}